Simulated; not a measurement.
{"formula": "Ca2Ag2Zn3", "space_group": "C2/m", "property": "relaxed structure and formation energy", "method": {"name": "r²SCAN", "program": "dft", "known_error": "On alloys and other crystals with few anions or none in our tests, it missed measured formation enthalpies by 0.05 eV per atom and volumes by 1.5% on average. Its competing phases and elements may have used any of our builds. Put on one zero, their energies agreed within 0.13 meV per atom in nine of ten, but about one magnetic run in fifty ended in another state."}, "notes": ["A learned potential took the relaxation's first steps, and DFT finished it. No distortion of lower symmetry was looked for, except any that an order of spins or orbitals brings, so the crystal may be unstable against one.", "The hull is built from a list of measured and predicted phases of these elements, in the same method. Most of those were relaxed by a learned potential and then loosely by DFT, which in a few left the potential's cell as it was.", "In our tests the cohesive energies of 22 transition metals missed by 0.4 eV per atom on average, and a compound carries its elements' errors in proportion.", "The states at the Fermi level are averaged over about 0.1 eV.", "A label such as Zn1 counts that element's sites, in the structure's order.", "The formation energy is relative to fcc Ca, fcc Ag and hcp Zn.", "Our list of phases has no other structure of this formula, so none was compared."], "values": {"formation_energy_eV_per_atom": -0.257, "energy_above_hull_meV_per_atom": 31, "cohesive_energy_eV_per_atom": 2.3, "band_gap_eV": 0.0, "states_at_fermi_level_per_eV_per_atom": 0.45, "unenhanced_sommerfeld_coefficient_mJ_per_K2_per_mol_of_atoms": 1.07, "density_g_per_cm3": 5.67, "volume_Å3_per_atom": 20.57, "magnetic_order": "none", "dimensions_of_bonding": 3, "is_polar": false, "nearest_neighbours_Å": {"Zn–Zn": 2.59, "Ag–Zn": 2.72, "Ca–Ag": 2.99}, "neighbours": {"Ca": "5 Ag at 2.99 to 3.50 Å, 8 Zn at 3.11 to 3.51 Å and 3 Ca (1 at 3.68 and 2 at 3.81 Å)", "Ag": "5 Zn (2 at 2.72, 2 at 2.78 and 1 at 2.84 Å), 5 Ca at 2.99 to 3.50 Å and 1 Ag at 3.17 Å", "Zn1": "2 Zn at 2.59 Å, 4 Ag at 2.78 Å and 6 Ca (2 at 3.26 and 4 at 3.51 Å) [distorted icosahedron]", "Zn2": "2 Zn at 2.59 and 2.65 Å, 3 Ag (2 at 2.72 and 1 at 2.84 Å) and 5 Ca (2 at 3.11, 1 at 3.17 and 2 at 3.32 Å)"}, "lowest_mixture_of_other_formulas": [{"formula": "Ca2Ag3Zn", "space_group": "Cm", "share_of_atoms": 0.571, "formation_energy_eV_per_atom": -0.294, "structure_is_from": "OQMD"}, {"formula": "CaZn5", "space_group": "P6/mmm", "share_of_atoms": 0.286, "formation_energy_eV_per_atom": -0.263, "structure_is_from": "the Materials Project"}, {"formula": "CaZn2", "space_group": "Imma", "share_of_atoms": 0.143, "formation_energy_eV_per_atom": -0.318, "structure_is_from": "the Materials Project"}], "energy_above_that_mixture_meV_per_atom": 31}, "structure": {"cell": {"a": 10.219, "b": 4.566, "c": 6.701, "beta": 112.92}, "sites": [["Ca", "4i", 0.3449, 0, 0.2413], ["Ag", "4i", 0.3669, 0, 0.7758], ["Zn", "2a", 0, 0, 0], ["Zn", "4i", 0.1, 0, 0.4199]], "relaxed_in": "r²SCAN", "before_relaxation": {"source": "a calculated one from the Alexandria database", "space_group": "C2/m", "cell": {"a": 10.383, "b": 4.566, "c": 6.835, "beta": 113.17}, "sites": [["Ca", "4i", 0.3467, 0, 0.2394], ["Ag", "4i", 0.3637, 0, 0.7748], ["Zn", "2a", 0, 0, 0], ["Zn", "4i", 0.1003, 0, 0.4223]]}}, "notes_on_the_results": {"notes": ["No lower state came from starting with parallel spins."]}, "run_times": {"relaxation_and_ground_state": ["The learned potential PET-MAD, first guess at the structure, which DFT may not use (7 atoms): 15 s on 4 vCPUs (AMD EPYC).", "r²SCAN single point, 4 runs (7 atoms): from 8 s (240 k-points, light settings) to 20 s (240 k-points, spin-polarised, light settings) on 4 vCPUs (AMD EPYC), summing to 51 s.", "r²SCAN single point (7 atoms, 672 k-points): 9 s on 16 vCPUs (AMD EPYC).", "r²SCAN relaxation (7 atoms, 288 k-points, 5 steps): 11 s on 16 vCPUs (AMD EPYC).", "r²SCAN single point with band energies (7 atoms, 300 k-points, bands at 424 k-points): 12 s on 16 vCPUs (AMD EPYC).", "Together these used 13 vCPU-minutes."]}}